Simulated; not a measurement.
{"formula": "NaAlO2", "space_group": "R-3m", "property": "Bader charges", "method": {"name": "r²SCAN, with Bader's analysis of the density", "program": "our DFT code", "known_error": "In our tests on over 100 crystals, our DFT code's and VASP's mean charges of an element differed by 0.01 e in the median, and by about 0.3 e at most, in perchlorates, where our DFT code's match a calculation with all the electrons."}, "notes": ["A Bader charge is not an oxidation state: in a salt it's usually smaller, and in an alloy it also counts how the atoms share the space.", "Our own script averages the atoms' charges, and gives any maximum of the density on a bond between two like atoms of a non-metal or metalloid to those atoms.", "The remaining notes are on the crystal's structure and ground state.", "The measured crystal that matches it was made under high pressure, and may be only metastable at normal pressure.", "A real form can lie above another if it is made at high pressure or temperature. DFT can also misrank two forms, as r²SCAN puts rutile above anatase, and hcp Co above bcc.", "The gap in r²SCAN is typically 20 to 30% too narrow, by our tests."], "values": {"mean_charges_e": {"Na": 0.86, "Al": 2.58, "O": -1.72}, "mean_basin_volumes_Å3": {"Na": 7.3, "Al": 3.2, "O": 13.5}}, "structure": {"cell": {"a": 2.865, "c": 15.842}, "sites": [["Na", "3a", 0, 0, 0], ["Al", "3b", 0, 0, 0.5], ["O", "6c", 0, 0, 0.2298]], "relaxed_in": "r²SCAN", "starting_structure": "a measured one from the Crystallography Open Database"}, "ground_state": {"method": "r²SCAN", "program": "our DFT code", "energy_above_hull_meV_per_atom": 29, "magnetic_order": "none"}, "notes_on_the_results": {"notes": ["The remaining notes are on the crystal's structure and ground state.", "The crystal lies 29 meV per atom above another structure of this formula, one from the Materials Project in space group Pna2_1."]}, "run_times": {"this_property": ["Our DFT code, r²SCAN single point with Bader charges (4 atoms, 1,323 k-points): 4 s on 4 vCPUs (AMD EPYC)."]}}